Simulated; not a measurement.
{"formula": "MgRhPtSn", "space_group": "I-4m2", "property": "orbital make-up of the electronic states", "method": {"name": "r²SCAN, with Löwdin's projections of the states", "program": "our DFT code", "known_error": "In our tests on 61 crystals, our DFT code and VASP agreed within 0.05 eV on a centre and 1 point on a share nine times in ten, but another choice of orbitals often changes a share by 10 to 60% of itself, and typically moves a centre by 0.1 eV, or by 0.3 for an early metal's d and 0.7 for a metal's p."}, "notes": ["Our DFT code projects the states on free atoms' orbitals, made orthogonal by Löwdin's method, and our own script averages over energy, so counts and shares are approximate.", "A shell's centre is the mean energy of the middle 80% of its filled states, over all its element's atoms, and its marks are the means around their 10% and 90% points. Its count includes its share of the bonds, so a formally empty shell has one too.", "Energies are from the Fermi level, and states are counted down to −12 eV, or −17 for Sn 5s and Sn 5p. A shell may have gaps between its marks, so its centre is a mean and needn't be a level. Weight in a distant band can pull a mark far out, and the centre too.", "Densities of states are of both spins, and are converged to about 5%, except beside narrow peaks and in dips. Those at the Fermi level are averaged over about 0.1 eV, so beside a steep edge they take in its tail.", "The rest of the states lies in shells that aren't named, such as most elements' outer s, or in no orbital, as between the atoms. Most metals' empty p shells aren't projected on, so their neighbours' counts and shares take in part of that weight.", "These states are calculated without spin–orbit coupling, which would split Pt 5d and Sn 5p."], "values": {"filled_shells": {"Rh 4d": {"electrons_per_atom": 8.7, "centre_eV": -2.61, "lower_mark_eV": -4.9, "upper_mark_eV": -1.4}, "Pt 5d": {"electrons_per_atom": 9.2, "centre_eV": -4.01, "lower_mark_eV": -5.6, "upper_mark_eV": -2.1}, "Sn 5s": {"electrons_per_atom": 1.4, "centre_eV": -8.85, "lower_mark_eV": -10.4, "upper_mark_eV": -3.2}, "Sn 5p": {"electrons_per_atom": 3.0, "centre_eV": -4.56, "lower_mark_eV": -6.8, "upper_mark_eV": -1.2}}, "states_at_the_fermi_level_per_eV_per_atom": 0.26, "mean_states_per_eV_per_atom_in_ranges_from_the_fermi_level": {"−1.5 to 0 eV": 0.33, "−0.3 to 0 eV": 0.24, "0 to 0.3 eV": 0.3, "0 to 1.5 eV": 0.39}, "shares_at_the_fermi_level_percent": {"Rh 4d": 35, "Sn 5p": 28, "Pt 5d": 16, "Sn 5s": 4, "the rest": 16}, "states_at_the_fermi_level_per_eV_per_atom_of_its_element": {"Rh 4d": 0.36, "Pt 5d": 0.17, "Sn 5s": 0.045, "Sn 5p": 0.29}}, "structure": {"cell": {"a": 4.223, "c": 7.225}, "sites": [["Mg", "2a", 0, 0, 0], ["Rh", "2c", 0, 0.5, 0.25], ["Pt", "2d", 0, 0.5, 0.75], ["Sn", "2b", 0, 0, 0.5]], "relaxed_in": "r²SCAN", "starting_structure": "a calculated one from the Alexandria database"}, "ground_state": {"method": "r²SCAN", "program": "our DFT code", "energy_above_hull_meV_per_atom": 59, "magnetic_order": "none"}, "notes_on_the_results": {"notes": ["Within 1.5 eV of the Fermi level the density of states, per eV and atom and averaged over about 0.1 eV, is highest (0.80) at the lower end of that range. Within 1.5 eV of the Fermi level it is lowest (0.21) at the upper end of that range."]}, "run_times": {"this_property": ["Our DFT code, r²SCAN single point with density of states (4 atoms, 10×10×10 k-mesh, 18×18×18 k-mesh for the density of states): 41 s on 4 vCPUs (AMD EPYC)."]}}